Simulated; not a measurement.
{"formula": "Ba2Ca6Rh", "space_group": "Fm-3m", "property": "plasma frequency and Fermi velocity", "method": {"name": "r²SCAN", "program": "The DFT code and BoltzTraP2 26.3.1", "known_error": "In our tests on 28 metals, its plasma frequencies missed the measured ones by 13% in the median and were mostly too high, most of all in the magnets Fe and FeSn, at 1.7 and 2.6 times the measured."}, "notes": ["BoltzTraP2 interpolated the bands from 328 irreducible k-points. The sums over the Fermi surface are at 300 K, without spin–orbit coupling. The plasma frequency is Drude's, unscreened. All electrons are taken to have one mean free path λ, which isn't calculated. Correlations that make electrons heavier are left out."], "caution": "The crystal's structure or ground state is in some doubt; see the notes after the results.", "values": {"plasma_frequency_eV": 2.29, "rms_fermi_velocity_1e5_m_per_s": 2.81, "resistivity_times_mean_free_path_1e-16_ohm_m2": 29.5}, "structure": {"cell": {"a": 11.578}, "sites": [["Ba", "8c", 0.25, 0.25, 0.25], ["Ca", "24e", 0.2409, 0, 0], ["Rh", "4a", 0, 0, 0]], "relaxed_in": "r²SCAN", "starting_structure": "a calculated one from the Alexandria database"}, "ground_state": {"method": "r²SCAN", "program": "dft", "energy_above_hull_meV_per_atom": 11, "magnetic_order": "none", "kind_of_order_is_decided_in_this_method": false}, "notes_on_the_results": {"notes": ["On their own k-mesh, these sums have 1.09 states per eV and atom at the Fermi level.", "The remaining notes are on the crystal's structure and ground state.", "The magnetic order is undecided, since the runs disagree on how the lowest states rank."]}, "run_times": {"this_property": ["r²SCAN single point with band energies, 3 runs (9 atoms, 5×5×5 k-mesh): from 12 s (bands at 16 k-points) to 22 s (bands at 56 k-points) on 4 vCPUs (AMD EPYC), summing to 50 s.", "r²SCAN single point with band energies, 6 runs (9 atoms, 5×5×5 k-mesh): from 11 s (bands at 145 k-points) to 20 s (bands at 320 k-points) on 16 vCPUs (AMD EPYC), summing to 98 s.", "BoltzTraP2, band interpolation and Boltzmann transport, 5 runs (9 atoms): from 3 s (7 bands, 16 irreducible k-points) to 7 s (8 bands, 328 irreducible k-points) on 4 vCPUs, summing to 20 s.", "Together these used 31 vCPU-minutes."]}}